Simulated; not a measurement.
{"formula": "Zr2W2C3", "space_group": "C2/m", "property": "electric field gradients and quadrupole couplings", "method": {"name": "r²SCAN", "program": "dft", "known_error": "In our tests on 74 crystals, 83 quadrupole couplings of various elements lay typically 10% from the measured ones, and within 25% four times in five, though small ones can be far off."}, "notes": ["The gradients are for atoms at rest. Vzz is the tensor's principal value of largest size. A coupling is the size of eQVzz/h, for the isotope's tabulated quadrupole moment Q (Stone, IAEA, INDC(NDS)-0833, 2021). A site's number counts its element's sites in the structure's order.", "Spin–orbit coupling is left out, which can move the gradients at and beside W. In our tests it moved some heavy elements' by next to nothing, and Bi's in Bi₂Se₃ by over half.", "We haven't compared a gradient at W with measurement, so the known error doesn't cover it."], "caution": "Some of these results are doubtful; see the notes after them.", "values": {"sites": {"Zr": {"Vzz_1e21_V_per_m2": 2.9, "asymmetry": 0.78, "Vzz_axis": "at 12° to its shortest bond (to C)", "isotope": "91Zr", "quadrupole_coupling_size_MHz": 12.4, "highest_NQR_line_MHz": 3.39}, "W": {"Vzz_1e21_V_per_m2": -35.7, "asymmetry": 0.12}, "C1": {"Vzz_1e21_V_per_m2": -2.01, "asymmetry": 0.16}, "C2": {"Vzz_1e21_V_per_m2": -0.45, "asymmetry": 0.75}}}, "structure": {"cell": {"a": 11.093, "b": 3.191, "c": 5.487, "beta": 108.83}, "sites": [["Zr", "4i", 0.3858, 0, 0.1626], ["W", "4i", 0.1485, 0, 0.3396], ["C", "2a", 0, 0, 0], ["C", "4i", 0.2476, 0, 0.749]], "relaxed_in": "r²SCAN", "starting_structure": "a calculated one from the Alexandria database"}, "ground_state": {"method": "r²SCAN", "program": "dft", "energy_above_hull_meV_per_atom": 37, "magnetic_order": "none"}, "notes_on_the_results": {"notes": ["At W, C1 and C2, a coarser mesh of k-points may change the gradient by up to a quarter, or by 0.04 × 10²¹ V/m² where it is small."]}, "run_times": {"this_property": ["r²SCAN single point with electric field gradients, 2 runs (7 atoms): 11 s (2,000 k-points) and 20 s (4,500 k-points) on 16 vCPUs (AMD EPYC)."]}}